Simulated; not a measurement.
{"material": "amorphous Ge₀.₆Ba₀.₄O₁.₆ on 4H-SiC", "family": "amorphous insulators on GaN and silicon carbide", "design": {"channel": "4H-SiC", "host": "Ge", "guest": "Ba", "share": 0.4, "nitrogen": 0}, "what": "one cell of amorphous Ge₀.₆Ba₀.₄O₁.₆", "formula": "Ba16Ge24O64", "method": "Quenched from the melt with the learned potential PET-MAD, which also gave the vibrations, and relaxed with its cell in r²SCAN (our DFT code). The gap with vibrations is from one snapshot, so its difference from the gap at rest is noisy. A gap is at Γ. It passes over one filled level for every 20 anions, and up to as many empty ones that are spread over fewer than ten atoms. The optical permittivity is from r²SCAN in VASP.", "check_against_measurements": {"summary": "Barriers for holes were compared with 18 photoemission values from three groups, mostly of simple oxides on GaN. A change of insulator within one group's values was 0.63 eV off, against 1.03 eV for predicting no change, but among the metal oxides alone it was hardly better than predicting no change. Barriers for electrons failed the same check (1.6 eV off, no better than no change), and oxynitrides, the interface's own dipole and the other properties are unchecked.", "properties": {"barrier for holes": {"bar": "missed, with an error in a change of 0.63 eV, where 0.5 was allowed and predicting no change gives 1.03", "least_change_taken_as_resolved": "0.65 eV"}}, "failed": {"barrier for electrons": "an error in a change of 1.63 eV, against a bar of 0.50 and 1.60 for predicting no change"}}, "known_limit": "Against 12 measured cases on GaN and SiC, ten of this method's conduction edges were within about 0.8 eV, as often high as low. MgO's was about 3 eV too low, and that of an oxide of Al and Ti 1.5 eV too high. So a change in the barrier for electrons between insulators was no better than predicting none.", "caveats": ["By our own rule, a cell is partly crystallised if its cations' strongest Bragg peak is over half a perfect crystal's. Glassy ones have 0.15 to 0.4 of it, and some lie between.", "The hybrid's gaps of these glasses can miss those of real films by about 2 eV either way. Silica's is 9.9 eV against a measured 8.9 (Afanas'ev and Stesmans, 2000), and MgO's barriers on GaN are 2.3 eV for holes and 0.1 for electrons, against a measured 1.2 and 2.8 (Supardan and colleagues, 2019)."], "quench_ps": 13.8, "partly_crystallised": false, "density_g_cm3": 4.606, "optical_permittivity_zz": 2.925, "gap_ev": {"r2scan": 3.197, "hse06": 4.301, "dielectric_dependent_pbe0": 5.955, "dielectric_dependent_pbe0_with_vibrations": 5.848}, "cations": {"Ba": {"anions_around": 6.188, "median_bond_angstrom": 2.727}, "Ge": {"anions_around": 4.125, "median_bond_angstrom": 1.774}}, "largest_force_left_ev_angstrom": 0.042, "structure_from_learned_potential": {"lattice_angstrom": [[12.295, 0.0, 0.0], [0.0, 12.295, 0.0], [0.0, 0.0, 12.295]], "sites_fractional": [["O", 0.1053, 0.377, 0.3805], ["Ba", 0.8188, 0.9833, 0.1983], ["Ge", 0.0938, 0.8628, 0.8098], ["O", 0.7542, 0.7882, 0.1055], ["Ba", 0.6565, 0.1384, 0.8888], ["O", 0.5068, 0.2838, 0.6058], ["O", 0.2533, 0.6453, 0.07], ["Ba", 0.3628, 0.1329, 0.2249], ["O", 0.8651, 0.0234, 0.7724], ["O", 0.8436, 0.4007, 0.1664], ["Ge", 0.1471, 0.3108, 0.2579], ["O", 0.2509, 0.5718, 0.6333], ["O", 0.8245, 0.2362, 0.7991], ["O", 0.9479, 0.4173, 0.8691], ["Ge", 0.0697, 0.0889, 0.2024], ["Ge", 0.3608, 0.4853, 0.6238], ["O", 0.0435, 0.5516, 0.508], ["O", 0.194, 0.9484, 0.7564], ["Ge", 0.6377, 0.8954, 0.6488], ["O", 0.5258, 0.2928, 0.8299], ["O", 0.3496, 0.1557, 0.742], ["Ba", 0.1046, 0.7832, 0.1505], ["O", 0.3048, 0.8996, 0.1935], ["Ge", 0.8919, 0.9613, 0.9022], ["O", 0.0322, 0.9332, 0.9238], ["O", 0.3353, 0.3786, 0.711], ["O", 0.1882, 0.9293, 0.474], ["O", 0.4355, 0.5077, 0.2685], ["O", 0.6002, 0.9611, 0.7656], ["O", 0.4291, 0.7013, 0.9076], ["Ge", 0.3269, 0.4587, 0.344], ["Ge", 0.3864, 0.6538, 0.0338], ["Ge", 0.1103, 0.614, 0.6177], ["O", 0.9462, 0.1602, 0.2088], ["O", 0.51, 0.9658, 0.0862], ["O", 0.4498, 0.2976, 0.1239], ["O", 0.0929, 0.7477, 0.3645], ["Ge", 0.8734, 0.4749, 0.2883], ["O", 0.6188, 0.6224, 0.481], ["Ba", 0.0953, 0.5564, 0.9304], ["Ge", 0.4393, 0.2746, 0.482], ["O", 0.1563, 0.746, 0.8515], ["O", 0.4533, 0.5226, 0.0402], ["O", 0.7119, 0.8879, 0.3475], ["O", 0.4842, 0.5493, 0.6551], ["Ge", 0.087, 0.5209, 0.3783], ["Ba", 0.9497, 0.2596, 0.0167], ["O", 0.03, 0.5878, 0.726], ["Ge", 0.7134, 0.3437, 0.1411], ["Ge", 0.4779, 0.4295, 0.1484], ["Ba", 0.2185, 0.0993, 0.9055], ["O", 0.7789, 0.8819, 0.6254], ["Ge", 0.938, 0.1624, 0.735], ["Ge", 0.8804, 0.3707, 0.7563], ["O", 0.1055, 0.3539, 0.1352], ["Ba", 0.9444, 0.2069, 0.4311], ["O", 0.3482, 0.1772, 0.4548], ["O", 0.7789, 0.4576, 0.7087], ["Ge", 0.4401, 0.8771, 0.1685], ["Ge", 0.6412, 0.1989, 0.3542], ["O", 0.6033, 0.7531, 0.6768], ["O", 0.4905, 0.8708, 0.3118], ["O", 0.7713, 0.5592, 0.3253], ["O", 0.5639, 0.0777, 0.3404], ["Ge", 0.0833, 0.8342, 0.4752], ["Ba", 0.6425, 0.6886, 0.2682], ["O", 0.824, 0.8345, 0.895], ["O", 0.047, 0.1608, 0.8233], ["Ba", 0.2062, 0.0921, 0.5917], ["O", 0.032, 0.9571, 0.2312], ["O", 0.9637, 0.0779, 0.6123], ["Ge", 0.5331, 0.67, 0.5771], ["Ba", 0.5977, 0.8262, 0.9402], ["Ge", 0.4307, 0.2679, 0.7324], ["Ba", 0.6217, 0.4704, 0.8912], ["Ba", 0.3311, 0.7795, 0.736], ["Ba", 0.3068, 0.7758, 0.3807], ["O", 0.2913, 0.3385, 0.2812], ["O", 0.7166, 0.3071, 0.0067], ["O", 0.833, 0.0478, 0.9944], ["O", 0.9554, 0.8882, 0.5076], ["Ba", 0.8367, 0.6724, 0.7263], ["O", 0.958, 0.6853, 0.0229], ["O", 0.7359, 0.2002, 0.4532], ["Ge", 0.9107, 0.9421, 0.6366], ["O", 0.3728, 0.4203, 0.4832], ["O", 0.1402, 0.7499, 0.5864], ["O", 0.5383, 0.3008, 0.3813], ["O", 0.0004, 0.547, 0.2695], ["Ba", 0.7086, 0.4315, 0.5046], ["O", 0.7394, 0.6423, 0.9229], ["O", 0.8814, 0.3885, 0.398], ["O", 0.4141, 0.7342, 0.5469], ["O", 0.6896, 0.2257, 0.2218], ["Ge", 0.5927, 0.9429, 0.388], ["O", 0.98, 0.8461, 0.7216], ["O", 0.1442, 0.1724, 0.3051], ["Ge", 0.8264, 0.7248, 0.0016], ["O", 0.4671, 0.7379, 0.1282], ["O", 0.6209, 0.4517, 0.1628], ["O", 0.9531, 0.2915, 0.6545], ["O", 0.567, 0.937, 0.5298], ["O", 0.2288, 0.5602, 0.3598], ["O", 0.1603, 0.11, 0.0964]]}, "structure_after_r2scan": {"lattice_angstrom": [[12.807, -0.472, -0.136], [-0.472, 12.079, -0.162], [-0.136, -0.162, 11.59]], "sites_fractional": [["O", 0.0944, 0.4104, 0.3697], ["Ba", 0.8843, 0.8315, 0.3303], ["Ge", 0.0828, 0.8931, 0.8358], ["O", 0.7817, 0.7587, 0.1474], ["Ba", 0.6367, 0.1123, 0.9022], ["O", 0.4958, 0.2849, 0.6035], ["O", 0.2545, 0.6429, 0.0705], ["Ba", 0.3465, 0.1306, 0.224], ["O", 0.8743, 0.0043, 0.7705], ["O", 0.8104, 0.4553, 0.1693], ["Ge", 0.1328, 0.319, 0.2617], ["O", 0.2704, 0.563, 0.617], ["O", 0.8078, 0.2132, 0.7944], ["O", 0.9217, 0.4242, 0.8657], ["Ge", 0.0655, 0.0784, 0.2158], ["Ge", 0.3688, 0.4776, 0.6338], ["O", 0.0598, 0.5604, 0.531], ["O", 0.1492, 0.9963, 0.759], ["Ge", 0.6754, 0.8758, 0.6173], ["O", 0.5137, 0.2625, 0.8385], ["O", 0.3309, 0.1373, 0.7293], ["Ba", 0.1529, 0.8319, 0.1182], ["O", 0.3562, 0.9084, 0.1911], ["Ge", 0.8743, 0.9586, 0.9188], ["O", 0.0085, 0.9458, 0.9534], ["O", 0.3409, 0.369, 0.7248], ["O", 0.2361, 0.9116, 0.4909], ["O", 0.4242, 0.5062, 0.2457], ["O", 0.6369, 0.9437, 0.7383], ["O", 0.4005, 0.7081, 0.8758], ["Ge", 0.3236, 0.4674, 0.3387], ["Ge", 0.3744, 0.6515, 0.0078], ["Ge", 0.1436, 0.6033, 0.6489], ["O", 0.9506, 0.1418, 0.2009], ["O", 0.5248, 0.9504, 0.0205], ["O", 0.4055, 0.2905, 0.0897], ["O", 0.1204, 0.7235, 0.3831], ["Ge", 0.864, 0.5093, 0.3087], ["O", 0.529, 0.6288, 0.439], ["Ba", 0.0816, 0.5262, 0.9936], ["Ge", 0.428, 0.2776, 0.4718], ["O", 0.1738, 0.8163, 0.899], ["O", 0.4316, 0.5177, 0.0042], ["O", 0.762, 0.9971, 0.3439], ["O", 0.4933, 0.546, 0.66], ["Ge", 0.0979, 0.5636, 0.3844], ["Ba", 0.9094, 0.2489, 0.0237], ["O", 0.0901, 0.5711, 0.7758], ["Ge", 0.6988, 0.3652, 0.1319], ["Ge", 0.4491, 0.4238, 0.1173], ["Ba", 0.1962, 0.1654, 0.9148], ["O", 0.8091, 0.8707, 0.5789], ["Ge", 0.9255, 0.1547, 0.7325], ["Ge", 0.8554, 0.3521, 0.7525], ["O", 0.0984, 0.3391, 0.1203], ["Ba", 0.8879, 0.1973, 0.4131], ["O", 0.338, 0.1716, 0.4465], ["O", 0.7618, 0.4395, 0.7045], ["Ge", 0.4753, 0.878, 0.1348], ["Ge", 0.6211, 0.2116, 0.3485], ["O", 0.6427, 0.7287, 0.6449], ["O", 0.5615, 0.8646, 0.2612], ["O", 0.7864, 0.6097, 0.3634], ["O", 0.5539, 0.079, 0.3288], ["Ge", 0.1293, 0.8168, 0.5035], ["Ba", 0.623, 0.6499, 0.2406], ["O", 0.811, 0.8241, 0.9108], ["O", 0.0206, 0.1833, 0.8397], ["Ba", 0.177, 0.1005, 0.5603], ["O", 0.0526, 0.9471, 0.2723], ["O", 0.96, 0.0728, 0.6028], ["Ge", 0.5204, 0.6753, 0.5795], ["Ba", 0.599, 0.7863, 0.8887], ["Ge", 0.4214, 0.2488, 0.7312], ["Ba", 0.6112, 0.4549, 0.867], ["Ba", 0.3259, 0.8682, 0.751], ["Ba", 0.3644, 0.7825, 0.3865], ["O", 0.2738, 0.3426, 0.2769], ["O", 0.7102, 0.3137, 0.9948], ["O", 0.8092, 0.052, 0.9934], ["O", 0.0109, 0.8805, 0.5204], ["Ba", 0.8915, 0.6261, 0.7724], ["O", 0.9502, 0.6756, 0.9987], ["O", 0.6965, 0.2313, 0.4694], ["Ge", 0.9309, 0.9283, 0.6406], ["O", 0.3726, 0.4181, 0.4806], ["O", 0.1659, 0.7486, 0.6312], ["O", 0.5157, 0.3029, 0.3586], ["O", 0.9918, 0.5729, 0.2805], ["Ba", 0.6844, 0.4493, 0.5051], ["O", 0.7275, 0.6247, 0.9406], ["O", 0.8516, 0.4003, 0.3995], ["O", 0.4268, 0.7665, 0.6], ["O", 0.6844, 0.2488, 0.2209], ["Ge", 0.6322, 0.9645, 0.3559], ["O", 0.9819, 0.831, 0.7389], ["O", 0.1261, 0.184, 0.3231], ["Ge", 0.8234, 0.7125, 0.0167], ["O", 0.4722, 0.731, 0.1016], ["O", 0.5901, 0.4476, 0.135], ["O", 0.9309, 0.2838, 0.6464], ["O", 0.6026, 0.9009, 0.4894], ["O", 0.2445, 0.5754, 0.3609], ["O", 0.1666, 0.0761, 0.114]]}, "run_times": ["r²SCAN and HSE06 on the channel's crystal in our DFT code (8 atoms): 8 s on 16 vCPUs (Intel Xeon).", "melt, quench and vibrations of the glass with PET-MAD, 6 runs (104 atoms): 1,744 to 1,913 s each on 4 vCPUs (AMD EPYC).", "r²SCAN relaxation of the glass in our DFT code, 6 runs (104 atoms): 133 to 1,072 s each on 16 vCPUs (AMD EPYC, Intel Xeon).", "levels of the glass in our DFT code, once with HSE06 and twice with dielectric-dependent PBE0, 6 runs (104 atoms): 379 to 655 s each on 16 vCPUs (AMD EPYC, Intel Xeon).", "melt and quench of the insulator on the channel with PET-MAD, 10 runs (279 atoms): 696 to 2,069 s each on 16 vCPUs (AMD EPYC, Intel Xeon).", "r²SCAN relaxation of the stack in our DFT code, 10 runs (375 atoms): 301 to 569 s each on 16 vCPUs (AMD EPYC, Intel Xeon)."]}